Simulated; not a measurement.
{"formula": "Rb2Li14Sn3O14", "space_group": "Immm", "property": "refractive index and optical absorption", "method": {"name": "r²SCAN by independent particles, moved to HSE06's gap, without excitons, local fields, phonons or spin–orbit coupling", "program": "dft", "known_error": "In our tests on 54 crystals with direct gaps over 1.2 eV, it missed the refractive index measured below the gap by 3% on average, while Abbe numbers were about a quarter too high, and absorption near the edge was often only half the measured."}, "notes": ["The remaining notes are on the crystal's structure and ground state.", "The gap in r²SCAN is typically 20 to 30% too narrow, by our tests."], "values": {"refractive_index_at_long_wavelengths": 1.73, "electronic_permittivity": 2.98, "refractive_index_at_589_nm": 1.75, "refractive_index_at_589_nm_by_polarisation": {"along a": 1.75, "along b": 1.75, "along c": 1.76}, "birefringence_at_long_wavelengths": 0.009, "birefringence_at_589_nm": 0.01, "abbe_number": 45, "onset_of_direct_absorption_at_1_per_μm_eV": 5.3, "onset_above_band_gap_eV": 0.16, "onset_of_direct_absorption_at_10_per_μm_eV": 5.86, "direct_absorption_at_589_nm_per_μm": 0, "efficiency_of_an_ideal_solar_cell_0.5_μm_thick_by_direct_absorption_percent": 0.0}, "structure": {"cell": {"a": 7.187, "b": 7.778, "c": 12.445}, "sites": [["Rb", "4e", 0.2674, 0, 0], ["Li", "4g", 0, 0.3407, 0], ["Li", "8l", 0, 0.3552, 0.2706], ["Li", "16o", 0.2274, 0.3418, 0.1357], ["Sn", "2c", 0.5, 0.5, 0], ["Sn", "4i", 0, 0, 0.2311], ["O", "4f", 0.2125, 0.5, 0], ["O", "8l", 0, 0.1781, 0.3733], ["O", "8l", 0, 0.2107, 0.1324], ["O", "8m", 0.2847, 0, 0.2454]], "relaxed_in": "r²SCAN", "starting_structure": "a guess, made by putting other elements into another crystal's structure, and relaxing or resizing it with learned potentials"}, "ground_state": {"method": "r²SCAN", "program": "dft", "energy_above_hull_meV_per_atom": 0, "magnetic_order": "none"}, "notes_on_the_results": {"notes": ["Every transition is moved up by 1.03 eV, which makes the least direct gap 5.14 eV, as in HSE06. That is also its band gap.", "The transition across r²SCAN's least direct gap, at Γ, is forbidden or nearly so: its Kane energy 2|p|²/m is under 0.01 eV. The first transition at that point whose mean Kane energy is 1 eV or more lies 0.13 eV higher.", "Some polarisation reaches 1 per μm at 5.27 eV, and at 5.61 eV all of them do, a spread of 0.34 eV. By axis, it is first reached at 5.61 eV along a, 5.33 eV along b and 5.27 eV along c.", "Up to 12 eV, the mean ε₂, smoothed by 0.1 eV, has a peak of 4.2 at 9.8 eV.", "The onsets share the error of HSE06's gap. In our tests on crystals other than halides to which it gave 4 to 6 eV, HSE06 missed 14 measured band gaps by 0.4 eV on average, nearly always too narrow, and 28 edges of absorption by as much, either way."]}, "run_times": {"this_property": ["HSE06 single point with band energies (33 atoms, 16 k-points, bands at 4 k-points): 30 s on 16 vCPUs (AMD EPYC).", "r²SCAN single point with independent-particle optics (33 atoms, 48 k-points, 176 bands, k·p interpolation between the k-points): 3.5 min on 4 vCPUs (Intel Xeon).", "r²SCAN single point with independent-particle optics (33 atoms, 48 k-points, 1 k-point for the optics, 52 empty bands): 50 s on 4 vCPUs (Intel Xeon).", "Together these used 25 vCPU-minutes."]}}